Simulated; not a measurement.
{"title": "The residual resistivity of Ir (fcc) with Ag on sites of Ir, 2.9 for each 100 of all its sites", "composition, at.%": {"Ir": 97.1, "Ag": 2.9}, "the perfect crystal": "Ir (fcc), Fm-3m (225)", "series": ["The residual resistivity of Ir (fcc) with Ag on sites of Ir", "The residual resistivity of Ir (fcc) with defects, about 3 for each 100 of all the crystal's sites", "The residual resistivity of metals with Ag on sites of the host, about 3 for each 100 of all the crystal's sites"], "method": "The Kubo–Greenwood formula, summed by our own script on the levels and velocities of plane-wave PAW DFT in VASP 6.6.1, in r²SCAN, PBEsol and LDA, all on structures that PBEsol relaxed at 400 eV on 2×2×2 k-points. Each method has one self-consistent run on each cell, on 8 other inequivalent k-points, at 400 eV, with a Gaussian smearing of 0.1 eV and the PBE PAW datasets Ag and Ir. The runs have no spin, and no moments were tried. A periodic cell conducts perfectly by itself, so each one's conductivity, as a mean over directions, was summed with an added scattering rate η of 0.1 to 0.5 eV (a Lorentzian's half width), and fitted to 1/(ρ + aη) + cη. The result is the cells' mean ρ, and the extrapolation is our own. The atoms are at rest, so it leaves out phonons, as well as grain boundaries, surfaces, spin–orbit coupling and localisation beyond the cell.", "structures found by": "Three supercells of different shapes each had 208 Ir sites. In each, 6 random Ir atoms were replaced by Ag. Each cell was shaken and relaxed on the learned potential PET-MAD, and PBEsol then relaxed its atoms and its cell. The disorder is frozen in, and wasn't annealed. We didn't calculate whether the crystal would hold so much, or would hold it in this form, so a real film may instead have other defects, clusters or a second phase.", "our tests": "We compared about 680 of our results with about 3 defects for each 100 sites, in PBEsol, with the dilute limit by another method and program, which they needn't match exactly. In hosts with ample carriers, about 530 defects with no spin gave a median of 0.99 times that limit, with four fifths between 0.78 and 1.22 times, and all between 0.3 and 2.5. Another 70 weak scatterers, whose limit is under 5 µΩ·cm, gave 0.8 to 2.3 times, and 34 that were run with spin 0.2 to 1.9. In semimetals and other hosts with few carriers, 46 gave 0.1 to 3.3 times. That leaves out the cases that we call unresolved and ten whose guests lay in another place, and no larger amount was compared. The functionals share these errors, so their spread is no bound on them.", "lab check": "This method narrowly passed its lab check on crystals. r²SCAN (or PBEsol, for three with moments) was off by a factor of 1.32 on average, where our limit for passing is 1.35, against the measured residual resistivities of 21 crystals with 2 to 26% of vacancies or solutes. It gave 0.6 to 1.3 times the measured value, but 3.5 times for one nitride whose perfect crystal is unstable. It put in the right order all ten pairs that differ only in amount, and whose measured values differ by over 20%. None had interstitials or exchanged atoms, and none was of NiAl, TiN, Ru, Mo, Rh or Ir.", "results": {"r²SCAN": {"the residual resistivity, in µΩ·cm": 9.5, "the same from each cell alone, µΩ·cm": [8.6, 10.3, 9.5], "the same from η of 0.2 to 0.6 eV, µΩ·cm": 10.0, "the same for the perfect crystal, which should give zero, µΩ·cm": 0.1, "states at the Fermi level, per eV and atom": 0.86, "the perfect crystal's states there": 0.81}, "PBEsol": {"the residual resistivity, in µΩ·cm": 9.3, "the same from each cell alone, µΩ·cm": [8.5, 10.0, 9.3], "the same from η of 0.2 to 0.6 eV, µΩ·cm": 9.9, "the same for the perfect crystal, which should give zero, µΩ·cm": 0.1, "states at the Fermi level, per eV and atom": 0.9, "the perfect crystal's states there": 0.84}, "LDA": {"the residual resistivity, in µΩ·cm": 9.1, "the same from each cell alone, µΩ·cm": [8.3, 9.9, 9.2], "the same from η of 0.2 to 0.6 eV, µΩ·cm": 9.7, "the same for the perfect crystal, which should give zero, µΩ·cm": 0.1, "states at the Fermi level, per eV and atom": 0.9, "the perfect crystal's states there": 0.84}}, "the methods' range, as % of their mean": 4, "the resistivity over the number of defects for each 100 of all the sites, µΩ·cm": {"r²SCAN": 3.3, "PBEsol": 3.2, "LDA": 3.2}, "each element's rough share of the states at the Fermi level within the atoms' spheres, in r²SCAN, %": {"Ir": 99, "Ag": 1}, "the relaxed cells, in PBEsol": {"density, g/cm³": 22.3, "the perfect crystal's density, g/cm³": 22.6, "swelling over the perfect crystal with as many sites, % by volume (unsure by 0.5 points or more)": 0.4, "the largest principal strain of any cell against the perfect crystal, at equal volumes, % (unsure by up to 2 points)": 0.1, "rms move of the atoms from their sites, Å": 0.02, "shortest and typical distance from an atom of the first element to the nearest of the second, Å": {"Ag–Ag": [2.69, 4.51], "Ag–Ir": [2.7, 2.74], "Ir–Ir": [2.63, 2.69]}}, "the first cell": {"vectors, Å": [[3.846, -9.597, 9.597], [3.839, -7.683, -11.519], [13.44, 5.755, 0.005]], "atoms, Å": [["Ag", 15.35, -0.02, -3.85], ["Ag", 11.54, -7.66, 7.66], ["Ag", 3.84, -1.91, -1.9], ["Ag", 11.53, 1.92, 1.94], ["Ag", 3.84, -0.02, 0.0], ["Ag", 3.84, -1.92, 1.91], ["Ir", 17.31, -3.82, -9.58], ["Ir", 17.31, -5.77, -7.64], ["Ir", 17.28, -7.69, -5.75], ["Ir", 15.36, -11.53, -3.84], ["Ir", 17.28, -9.6, -3.83], ["Ir", 19.2, -7.69, -3.83], ["Ir", 15.36, -13.41, -1.89], ["Ir", 17.28, -11.53, -1.92], ["Ir", 19.2, -9.6, -1.92], ["Ir", 11.54, -5.76, -9.61], ["Ir", 13.41, -3.82, -9.59], ["Ir", 15.36, -1.93, -9.59], ["Ir", 9.62, -9.61, -7.65], ["Ir", 11.53, -7.68, -7.67], ["Ir", 13.42, -5.76, -7.65], ["Ir", 15.36, -3.82, -7.65], ["Ir", 9.6, -11.52, -5.76], ["Ir", 11.52, -9.6, -5.75], ["Ir", 13.44, -7.68, -5.76], ["Ir", 15.36, -5.77, -5.76], ["Ir", 17.28, -3.85, -5.75], ["Ir", 9.61, -13.44, -3.84], ["Ir", 11.52, -11.52, -3.84], ["Ir", 13.44, -9.6, -3.84], ["Ir", 15.36, -7.68, -3.83], ["Ir", 17.28, -5.76, -3.83], ["Ir", 9.59, -15.33, -1.92], ["Ir", 11.53, -13.45, -1.92], ["Ir", 13.44, -11.52, -1.92], ["Ir", 15.36, -9.6, -1.92], ["Ir", 17.28, -7.68, -1.91], ["Ir", 15.36, -11.51, 0.0], ["Ir", 17.29, -9.6, 0.0], ["Ir", 19.21, -7.69, 0.0], ["Ir", 5.7, -7.66, -9.57], ["Ir", 7.67, -5.75, -9.56], ["Ir", 9.6, -3.84, -9.59], ["Ir", 5.74, -9.6, -7.65], ["Ir", 7.69, -7.65, -7.66], ["Ir", 9.61, -5.76, -7.67], ["Ir", 11.52, -3.84, -7.67], ["Ir", 13.44, -1.92, -7.67], ["Ir", 15.35, 0.0, -7.67], ["Ir", 5.76, -11.53, -5.76], ["Ir", 7.69, -9.6, -5.77], ["Ir", 9.6, -7.68, -5.75], ["Ir", 11.52, -5.76, -5.75], ["Ir", 13.44, -3.85, -5.75], ["Ir", 15.36, -1.95, -5.78], ["Ir", 7.67, -11.51, -3.84], ["Ir", 9.61, -9.61, -3.84], ["Ir", 11.52, -7.68, -3.83], ["Ir", 13.44, -5.76, -3.83], ["Ir", 15.37, -3.83, -3.84], ["Ir", 7.69, -13.43, -1.92], ["Ir", 9.6, -11.52, -1.92], ["Ir", 11.52, -9.6, -1.92], ["Ir", 13.44, -7.68, -1.92], ["Ir", 15.36, -5.77, -1.92], ["Ir", 17.28, -3.85, -1.91], ["Ir", 7.68, -15.35, 0.0], ["Ir", 9.61, -13.44, 0.0], ["Ir", 11.52, -11.52, 0.0], ["Ir", 13.46, -9.61, 0.01], ["Ir", 15.36, -7.68, 0.0], ["Ir", 17.28, -5.76, 0.0], ["Ir", 13.44, -11.52, 1.93], ["Ir", 15.36, -9.61, 1.91], ["Ir", 17.28, -7.68, 1.92], ["Ir", 3.83, -7.67, -7.67], ["Ir", 5.77, -5.76, -7.68], ["Ir", 7.68, -3.83, -7.67], ["Ir", 5.76, -7.68, -5.76], ["Ir", 7.68, -5.76, -5.75], ["Ir", 9.61, -3.84, -5.75], ["Ir", 11.52, -1.92, -5.76], ["Ir", 13.41, 0.0, -5.78], ["Ir", 5.76, -9.61, -3.84], ["Ir", 7.68, -7.68, -3.84], ["Ir", 9.62, -5.76, -3.84], ["Ir", 11.52, -3.84, -3.83], ["Ir", 13.42, -1.95, -3.84], ["Ir", 5.77, -11.53, -1.92], ["Ir", 7.69, -9.6, -1.92], ["Ir", 9.6, -7.68, -1.92], ["Ir", 11.52, -5.77, -1.92], ["Ir", 13.44, -3.84, -1.91], ["Ir", 15.36, -1.95, -1.89], ["Ir", 7.69, -11.52, 0.0], ["Ir", 9.61, -9.6, 0.0], ["Ir", 11.53, -7.69, 0.0], ["Ir", 13.44, -5.76, 0.0], ["Ir", 15.36, -3.85, 0.0], ["Ir", 7.69, -13.44, 1.92], ["Ir", 9.6, -11.52, 1.92], ["Ir", 11.53, -9.6, 1.92], ["Ir", 13.44, -7.68, 1.92], ["Ir", 15.37, -5.76, 1.92], ["Ir", 17.28, -3.84, 1.92], ["Ir", 13.44, -9.6, 3.85], ["Ir", 15.36, -7.68, 3.83], ["Ir", 17.28, -5.76, 3.83], ["Ir", 3.87, -5.76, -5.78], ["Ir", 5.76, -3.84, -5.76], ["Ir", 7.68, -1.93, -5.77], ["Ir", 3.87, -7.7, -3.83], ["Ir", 5.75, -5.76, -3.85], ["Ir", 7.68, -3.85, -3.84], ["Ir", 9.6, -1.93, -3.84], ["Ir", 11.53, -0.01, -3.84], ["Ir", 13.41, 1.94, -3.84], ["Ir", 5.77, -7.69, -1.92], ["Ir", 7.68, -5.77, -1.92], ["Ir", 9.6, -3.85, -1.92], ["Ir", 11.53, -1.93, -1.92], ["Ir", 13.41, -0.01, -1.89], ["Ir", 5.76, -9.61, 0.0], ["Ir", 7.69, -7.69, 0.0], ["Ir", 9.61, -5.76, 0.0], ["Ir", 11.52, -3.85, 0.0], ["Ir", 13.44, -1.93, 0.0], ["Ir", 15.36, -0.01, -0.01], ["Ir", 5.77, -11.52, 1.91], ["Ir", 7.68, -9.6, 1.92], ["Ir", 9.6, -7.68, 1.92], ["Ir", 11.53, -5.77, 1.92], ["Ir", 13.44, -3.84, 1.92], ["Ir", 15.36, -1.93, 1.93], ["Ir", 7.69, -11.52, 3.85], ["Ir", 9.6, -9.6, 3.83], ["Ir", 11.53, -7.68, 3.85], ["Ir", 13.44, -5.76, 3.83], ["Ir", 15.37, -3.84, 3.85], ["Ir", 13.48, -7.68, 5.73], ["Ir", 15.37, -5.76, 5.77], ["Ir", 17.28, -3.84, 5.75], ["Ir", 5.76, -13.41, 3.81], ["Ir", 3.85, -3.85, -3.86], ["Ir", 5.78, -1.93, -3.87], ["Ir", 7.68, -0.03, -3.87], ["Ir", 3.87, -5.75, -1.9], ["Ir", 5.79, -3.87, -1.92], ["Ir", 7.68, -1.91, -1.92], ["Ir", 9.63, -0.03, -1.92], ["Ir", 11.5, 1.92, -1.91], ["Ir", 13.45, 3.83, -1.92], ["Ir", 3.85, -7.69, 0.0], ["Ir", 5.77, -5.77, 0.01], ["Ir", 7.7, -3.86, 0.0], ["Ir", 9.6, -1.93, 0.0], ["Ir", 11.52, -0.03, -0.02], ["Ir", 13.45, 1.9, -0.02], ["Ir", 5.77, -7.68, 1.92], ["Ir", 7.68, -5.77, 1.92], ["Ir", 9.61, -3.85, 1.92], ["Ir", 11.53, -1.91, 1.93], ["Ir", 13.47, -0.04, 1.93], ["Ir", 5.76, -9.6, 3.84], ["Ir", 7.68, -7.68, 3.84], ["Ir", 9.61, -5.76, 3.84], ["Ir", 11.52, -3.84, 3.84], ["Ir", 13.44, -1.93, 3.85], ["Ir", 15.36, -0.01, 3.85], ["Ir", 5.74, -11.53, 5.73], ["Ir", 7.68, -9.57, 5.74], ["Ir", 9.58, -7.67, 5.73], ["Ir", 11.53, -5.73, 5.73], ["Ir", 13.45, -3.85, 5.76], ["Ir", 15.36, -1.92, 5.77], ["Ir", 13.47, -5.73, 7.68], ["Ir", 15.36, -3.83, 7.68], ["Ir", 1.9, -3.85, -1.91], ["Ir", 5.8, 0.01, -1.95], ["Ir", 3.85, -3.89, 0.0], ["Ir", 5.86, -1.96, 0.0], ["Ir", 7.67, -0.02, 0.02], ["Ir", 9.6, 1.92, 0.01], ["Ir", 11.52, 3.87, -0.02], ["Ir", 3.84, -5.75, 1.92], ["Ir", 5.79, -3.86, 1.92], ["Ir", 7.67, -1.93, 1.93], ["Ir", 9.58, -0.03, 1.92], ["Ir", 3.84, -7.67, 3.83], ["Ir", 5.76, -5.76, 3.84], ["Ir", 7.69, -3.84, 3.85], ["Ir", 9.6, -1.92, 3.84], ["Ir", 11.52, -0.03, 3.88], ["Ir", 5.76, -7.68, 5.76], ["Ir", 7.68, -5.75, 5.75], ["Ir", 9.61, -3.84, 5.76], ["Ir", 11.52, -1.92, 5.77], ["Ir", 5.71, -9.57, 7.65], ["Ir", 7.7, -7.66, 7.65], ["Ir", 9.58, -5.73, 7.68], ["Ir", 1.82, -1.95, 0.0], ["Ir", 5.76, 1.94, 0.02], ["Ir", 1.88, -3.87, 1.92], ["Ir", 5.82, 0.03, 1.95], ["Ir", 3.84, -3.87, 3.87], ["Ir", 3.84, -5.76, 5.76], ["Ir", 3.83, -7.67, 7.67], ["Ir", 7.7, -17.27, -1.92]]}, "run_times": ["relaxations with the learned potential PET-MAD, and not DFT, 4 runs (208 atoms): 17 to 32 s each on 4 vCPUs (AMD EPYC, Intel Xeon).", "PBEsol relaxation, in VASP, 4 runs (208 atoms): 1,807 to 2,562 s each on 32 vCPUs (AMD EPYC, Intel Xeon).", "r²SCAN single point with optical matrix elements, in VASP, 6 runs (208 atoms): 3,081 to 11,546 s each on 32 vCPUs (AMD EPYC, Intel Xeon).", "PBEsol single point with optical matrix elements, in VASP, 6 runs (208 atoms): 2,370 to 5,383 s each on 32 vCPUs (AMD EPYC).", "LDA single point with optical matrix elements, in VASP, 6 runs (208 atoms): 1,721 to 4,466 s each on 32 vCPUs (AMD EPYC, Intel Xeon)."]}